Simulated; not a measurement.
{"material": "amorphous Al₀.₈Be₀.₂O₁.₄ on 4H-SiC", "family": "amorphous insulators on GaN and silicon carbide", "design": {"channel": "4H-SiC", "host": "Al", "guest": "Be", "share": 0.2, "nitrogen": 0}, "what": "one periodic stack of amorphous Al₀.₈Be₀.₂O₁.₄ and 4H-SiC(0001), with two interfaces", "formula": "Al40Be10C120H24O82Si120", "method": "Quenched from the melt with the learned potential PET-MAD, and partly relaxed in r²SCAN with the channel's inner planes held. The barriers use this stack's line-up, HSE06 edges for the channel, and dielectric-dependent PBE0 edges for the vibrating glass. The channel is two mirrored halves, whose backs are capped with hydrogen and face each other across a gap.", "check_against_measurements": {"summary": "Barriers for holes were compared with 18 photoemission values from three groups, mostly of simple oxides on GaN. A change of insulator within one group's values was 0.63 eV off, against 1.03 eV for predicting no change, but among the metal oxides alone it was hardly better than predicting no change. Barriers for electrons failed the same check (1.6 eV off, no better than no change), and oxynitrides, the interface's own dipole and the other properties are unchecked.", "properties": {"barrier for holes": {"bar": "missed, with an error in a change of 0.63 eV, where 0.5 was allowed and predicting no change gives 1.03", "least_change_taken_as_resolved": "0.65 eV"}}, "failed": {"barrier for electrons": "an error in a change of 1.63 eV, against a bar of 0.50 and 1.60 for predicting no change"}}, "known_limit": "Against 12 measured cases on GaN and SiC, ten of this method's conduction edges were within about 0.8 eV, as often high as low. MgO's was about 3 eV too low, and that of an oxide of Al and Ti 1.5 eV too high. So a change in the barrier for electrons between insulators was no better than predicting none.", "caveats": ["By our own rule, a cell is partly crystallised if its cations' strongest Bragg peak is over half a perfect crystal's. Glassy ones have 0.15 to 0.4 of it, and some lie between.", "The hybrid's gaps of these glasses can miss those of real films by about 2 eV either way. Silica's is 9.9 eV against a measured 8.9 (Afanas'ev and Stesmans, 2000), and MgO's barriers on GaN are 2.3 eV for holes and 0.1 for electrons, against a measured 1.2 and 2.8 (Supardan and colleagues, 2019)."], "against_photoemission": "This very pair wasn't compared. In the check's Al₂O₃ on 4H-SiC, the insulator's conduction edge over the channel's valence edge is 0.82 eV below one group's measured value, and the barrier for holes is 0.71 eV above one group's measured value. This design may miss by another amount.", "quench_ps": 13.8, "partly_crystallised": false, "strongest_bragg_peak_of_the_cations": 0.23, "barriers_ev": {"electrons": 1.309, "holes": 2.886}, "r2scan_gap_at_one_k_point_ev": 2.745, "largest_force_left_ev_angstrom": 0.07, "structure_from_learned_potential": {"lattice_angstrom": [[9.228, 5.328, 0.0], [-9.228, 5.328, 0.0], [0.0, 0.0, 44.702]], "sites_fractional": [["Si", 0.0067, 0.5056, 0.6141], ["Si", 0.1707, 0.8425, 0.6132], ["Si", 0.9966, 0.0001, 0.6149], ["Si", 0.1662, 0.3357, 0.6134], ["Si", 0.3377, 0.6695, 0.6131], ["Si", 0.3379, 0.169, 0.6126], ["Si", 0.4982, 0.5016, 0.6124], ["Si", 0.6686, 0.8308, 0.6137], ["Si", 0.5057, 0.0061, 0.6133], ["Si", 0.6698, 0.341, 0.6116], ["Si", 0.8387, 0.6692, 0.6121], ["Si", 0.8322, 0.1687, 0.615], ["C", 0.1706, 0.6732, 0.5997], ["C", 0.3371, 0.0031, 0.5986], ["C", 0.1669, 0.1666, 0.6009], ["C", 0.3322, 0.5007, 0.5984], ["C", 0.5046, 0.8366, 0.6001], ["C", 0.5008, 0.336, 0.5985], ["C", 0.669, 0.6665, 0.5987], ["C", 0.8324, 0.0014, 0.6001], ["C", 0.6701, 0.1729, 0.5989], ["C", 0.8388, 0.503, 0.599], ["C", 0.0021, 0.8379, 0.5991], ["C", 0.9996, 0.3351, 0.5999], ["Si", 0.1673, 0.6678, 0.5571], ["Si", 0.3338, 0.0002, 0.5566], ["Si", 0.1663, 0.1663, 0.5574], ["Si", 0.3327, 0.4999, 0.5566], ["Si", 0.501, 0.8339, 0.5572], ["Si", 0.4998, 0.3335, 0.5564], ["Si", 0.6671, 0.6669, 0.5566], ["Si", 0.833, 0.0002, 0.5574], ["Si", 0.6676, 0.1678, 0.5568], ["Si", 0.8345, 0.5002, 0.5566], ["Si", 0.0003, 0.8344, 0.5568], ["Si", 0.9995, 0.3336, 0.5573], ["C", 0.1667, 0.5, 0.5428], ["C", 0.3333, 0.8333, 0.5428], ["C", 0.1667, 1.0, 0.5428], ["C", 0.3333, 0.3333, 0.5428], ["C", 0.5, 0.6667, 0.5428], ["C", 0.5, 0.1667, 0.5428], ["C", 0.6667, 0.5, 0.5428], ["C", 0.8333, 0.8333, 0.5428], ["C", 0.6667, 1.0, 0.5428], ["C", 0.8333, 0.3333, 0.5428], ["C", 0.0, 0.6667, 0.5428], ["C", 0.0, 0.1667, 0.5428], ["Si", 0.1667, 0.5, 0.5004], ["Si", 0.3333, 0.8333, 0.5004], ["Si", 0.1667, 1.0, 0.5004], ["Si", 0.3333, 0.3333, 0.5004], ["Si", 0.5, 0.6667, 0.5004], ["Si", 0.5, 0.1667, 0.5004], ["Si", 0.6667, 0.5, 0.5004], ["Si", 0.8333, 0.8333, 0.5004], ["Si", 0.6667, 1.0, 0.5004], ["Si", 0.8333, 0.3333, 0.5004], ["Si", 0.0, 0.6667, 0.5004], ["Si", 0.0, 0.1667, 0.5004], ["C", 0.1667, 0.6667, 0.4863], ["C", 0.3333, 0.0, 0.4863], ["C", 0.1667, 0.1667, 0.4863], ["C", 0.3333, 0.5, 0.4863], ["C", 0.5, 0.8333, 0.4863], ["C", 0.5, 0.3333, 0.4863], ["C", 0.6667, 0.6667, 0.4863], ["C", 0.8333, 0.0, 0.4863], ["C", 0.6667, 0.1667, 0.4863], ["C", 0.8333, 0.5, 0.4863], ["C", 0.0, 0.8333, 0.4863], ["C", 0.0, 0.3333, 0.4863], ["Si", 0.1667, 0.6667, 0.444], ["Si", 0.3333, 0.0, 0.444], ["Si", 0.1667, 0.1667, 0.444], ["Si", 0.3333, 0.5, 0.444], ["Si", 0.5, 0.8333, 0.444], ["Si", 0.5, 0.3333, 0.444], ["Si", 0.6667, 0.6667, 0.444], ["Si", 0.8333, 0.0, 0.444], ["Si", 0.6667, 0.1667, 0.444], ["Si", 0.8333, 0.5, 0.444], ["Si", 0.0, 0.8333, 0.444], ["Si", 0.0, 0.3333, 0.444], ["C", 1.0, 0.5, 0.4301], ["C", 0.1667, 0.8333, 0.4301], ["C", 0.0, 0.0, 0.4301], ["C", 0.1667, 0.3333, 0.4301], ["C", 0.3333, 0.6667, 0.4301], ["C", 0.3333, 0.1667, 0.4301], ["C", 0.5, 0.5, 0.4301], ["C", 0.6667, 0.8333, 0.4301], ["C", 0.5, 1.0, 0.4301], ["C", 0.6667, 0.3333, 0.4301], ["C", 0.8333, 0.6667, 0.4301], ["C", 0.8333, 0.1667, 0.4301], ["Si", 1.0, 0.5, 0.3877], ["Si", 0.1667, 0.8333, 0.3877], ["Si", 0.0, 0.0, 0.3877], ["Si", 0.1667, 0.3333, 0.3877], ["Si", 0.3333, 0.6667, 0.3877], ["Si", 0.3333, 0.1667, 0.3877], ["Si", 0.5, 0.5, 0.3877], ["Si", 0.6667, 0.8333, 0.3877], ["Si", 0.5, 1.0, 0.3877], ["Si", 0.6667, 0.3333, 0.3877], ["Si", 0.8333, 0.6667, 0.3877], ["Si", 0.8333, 0.1667, 0.3877], ["C", 0.1667, 0.6667, 0.3736], ["C", 0.3333, 0.0, 0.3736], ["C", 0.1667, 0.1667, 0.3736], ["C", 0.3333, 0.5, 0.3736], ["C", 0.5, 0.8333, 0.3736], ["C", 0.5, 0.3333, 0.3736], ["C", 0.6667, 0.6667, 0.3736], ["C", 0.8333, 0.0, 0.3736], ["C", 0.6667, 0.1667, 0.3736], ["C", 0.8333, 0.5, 0.3736], ["C", 0.0, 0.8333, 0.3736], ["C", 0.0, 0.3333, 0.3736], ["H", 0.1667, 0.6667, 0.3497], ["H", 0.3333, 0.0, 0.3497], ["H", 0.1667, 0.1667, 0.3497], ["H", 0.3333, 0.5, 0.3497], ["H", 0.5, 0.8333, 0.3497], ["H", 0.5, 0.3333, 0.3497], ["H", 0.6667, 0.6667, 0.3497], ["H", 0.8333, 0.0, 0.3497], ["H", 0.6667, 0.1667, 0.3497], ["H", 0.8333, 0.5, 0.3497], ["H", 0.0, 0.8333, 0.3497], ["H", 0.0, 0.3333, 0.3497], ["Si", 0.9997, 0.5053, 0.9999], ["Si", 0.1658, 0.8391, 0.9988], ["Si", 0.9989, 0.0038, 0.9993], ["Si", 0.1643, 0.3379, 0.0003], ["Si", 0.337, 0.6793, 0.9983], ["Si", 0.3293, 0.1693, 0.9998], ["Si", 0.4948, 0.4985, 0.9999], ["Si", 0.666, 0.8334, 0.003], ["Si", 0.5049, 0.0058, 0.0023], ["Si", 0.6655, 0.3361, 0.0009], ["Si", 0.826, 0.6695, 0.9983], ["Si", 0.8333, 0.1781, 0.9996], ["C", 0.1679, 0.6729, 0.0127], ["C", 0.3338, 0.0035, 0.0133], ["C", 0.1638, 0.1689, 0.0143], ["C", 0.3331, 0.5074, 0.0129], ["C", 0.5014, 0.8377, 0.0152], ["C", 0.4974, 0.3343, 0.0138], ["C", 0.6621, 0.6647, 0.0148], ["C", 0.8333, 0.0063, 0.013], ["C", 0.6673, 0.1724, 0.0156], ["C", 0.8313, 0.5053, 0.0133], ["C", 0.9966, 0.8346, 0.0127], ["C", 0.9996, 0.3386, 0.0144], ["Si", 0.1671, 0.6677, 0.0557], ["Si", 0.3331, 0.0007, 0.0561], ["Si", 0.1659, 0.1667, 0.0563], ["Si", 0.3335, 0.5018, 0.0558], ["Si", 0.4998, 0.8335, 0.057], ["Si", 0.4994, 0.3333, 0.0563], ["Si", 0.6658, 0.6655, 0.0567], ["Si", 0.834, 0.002, 0.0561], ["Si", 0.6671, 0.1678, 0.0571], ["Si", 0.8329, 0.5013, 0.056], ["Si", 0.9993, 0.8331, 0.0557], ["Si", 0.9998, 0.334, 0.0563], ["C", 0.1667, 0.5, 0.0703], ["C", 0.3333, 0.8333, 0.0703], ["C", 0.1667, 1.0, 0.0703], ["C", 0.3333, 0.3333, 0.0703], ["C", 0.5, 0.6667, 0.0703], ["C", 0.5, 0.1667, 0.0703], ["C", 0.6667, 0.5, 0.0703], ["C", 0.8333, 0.8333, 0.0703], ["C", 0.6667, 1.0, 0.0703], ["C", 0.8333, 0.3333, 0.0703], ["C", 0.0, 0.6667, 0.0703], ["C", 0.0, 0.1667, 0.0703], ["Si", 0.1667, 0.5, 0.1126], ["Si", 0.3333, 0.8333, 0.1126], ["Si", 0.1667, 1.0, 0.1126], ["Si", 0.3333, 0.3333, 0.1126], ["Si", 0.5, 0.6667, 0.1126], ["Si", 0.5, 0.1667, 0.1126], ["Si", 0.6667, 0.5, 0.1126], ["Si", 0.8333, 0.8333, 0.1126], ["Si", 0.6667, 1.0, 0.1126], ["Si", 0.8333, 0.3333, 0.1126], ["Si", 0.0, 0.6667, 0.1126], ["Si", 0.0, 0.1667, 0.1126], ["C", 0.1667, 0.6667, 0.1268], ["C", 0.3333, 0.0, 0.1268], ["C", 0.1667, 0.1667, 0.1268], ["C", 0.3333, 0.5, 0.1268], ["C", 0.5, 0.8333, 0.1268], ["C", 0.5, 0.3333, 0.1268], ["C", 0.6667, 0.6667, 0.1268], ["C", 0.8333, 0.0, 0.1268], ["C", 0.6667, 0.1667, 0.1268], ["C", 0.8333, 0.5, 0.1268], ["C", 0.0, 0.8333, 0.1268], ["C", 0.0, 0.3333, 0.1268], ["Si", 0.1667, 0.6667, 0.169], ["Si", 0.3333, 0.0, 0.169], ["Si", 0.1667, 0.1667, 0.169], ["Si", 0.3333, 0.5, 0.169], ["Si", 0.5, 0.8333, 0.169], ["Si", 0.5, 0.3333, 0.169], ["Si", 0.6667, 0.6667, 0.169], ["Si", 0.8333, 0.0, 0.169], ["Si", 0.6667, 0.1667, 0.169], ["Si", 0.8333, 0.5, 0.169], ["Si", 0.0, 0.8333, 0.169], ["Si", 0.0, 0.3333, 0.169], ["C", 1.0, 0.5, 0.1829], ["C", 0.1667, 0.8333, 0.1829], ["C", 0.0, 0.0, 0.1829], ["C", 0.1667, 0.3333, 0.1829], ["C", 0.3333, 0.6667, 0.1829], ["C", 0.3333, 0.1667, 0.1829], ["C", 0.5, 0.5, 0.1829], ["C", 0.6667, 0.8333, 0.1829], ["C", 0.5, 1.0, 0.1829], ["C", 0.6667, 0.3333, 0.1829], ["C", 0.8333, 0.6667, 0.1829], ["C", 0.8333, 0.1667, 0.1829], ["Si", 1.0, 0.5, 0.2253], ["Si", 0.1667, 0.8333, 0.2253], ["Si", 0.0, 0.0, 0.2253], ["Si", 0.1667, 0.3333, 0.2253], ["Si", 0.3333, 0.6667, 0.2253], ["Si", 0.3333, 0.1667, 0.2253], ["Si", 0.5, 0.5, 0.2253], ["Si", 0.6667, 0.8333, 0.2253], ["Si", 0.5, 1.0, 0.2253], ["Si", 0.6667, 0.3333, 0.2253], ["Si", 0.8333, 0.6667, 0.2253], ["Si", 0.8333, 0.1667, 0.2253], ["C", 0.1667, 0.6667, 0.2394], ["C", 0.3333, 0.0, 0.2394], ["C", 0.1667, 0.1667, 0.2394], ["C", 0.3333, 0.5, 0.2394], ["C", 0.5, 0.8333, 0.2394], ["C", 0.5, 0.3333, 0.2394], ["C", 0.6667, 0.6667, 0.2394], ["C", 0.8333, 0.0, 0.2394], ["C", 0.6667, 0.1667, 0.2394], ["C", 0.8333, 0.5, 0.2394], ["C", 0.0, 0.8333, 0.2394], ["C", 0.0, 0.3333, 0.2394], ["H", 0.1667, 0.6667, 0.2633], ["H", 0.3333, 0.0, 0.2633], ["H", 0.1667, 0.1667, 0.2633], ["H", 0.3333, 0.5, 0.2633], ["H", 0.5, 0.8333, 0.2633], ["H", 0.5, 0.3333, 0.2633], ["H", 0.6667, 0.6667, 0.2633], ["H", 0.8333, 0.0, 0.2633], ["H", 0.6667, 0.1667, 0.2633], ["H", 0.8333, 0.5, 0.2633], ["H", 0.0, 0.8333, 0.2633], ["H", 0.0, 0.3333, 0.2633], ["Al", 0.2412, 0.5565, 0.7833], ["Al", 0.7089, 0.0344, 0.7728], ["Al", 0.2404, 0.5581, 0.8971], ["O", 0.6577, 0.3073, 0.8048], ["O", 0.1237, 0.3688, 0.7754], ["O", 0.6524, 0.0135, 0.711], ["O", 0.2214, 0.4633, 0.7007], ["O", 0.6342, 0.9674, 0.8657], ["O", 0.784, 0.066, 0.81], ["O", 0.8575, 0.4657, 0.9095], ["O", 0.8193, 0.2028, 0.9634], ["O", 0.4945, 0.5045, 0.6484], ["O", 0.8791, 0.7651, 0.7472], ["Al", 0.5135, 0.1847, 0.7833], ["Al", 0.0666, 0.8914, 0.7394], ["Al", 0.7976, 0.674, 0.7806], ["Al", 0.9971, 0.3316, 0.8553], ["O", 0.0475, 0.7651, 0.8718], ["O", 0.8971, 0.6196, 0.7002], ["O", 0.4014, 0.5705, 0.7982], ["Al", 0.4427, 0.2673, 0.8433], ["O", 0.2932, 0.6327, 0.7475], ["Al", 0.0037, 0.3283, 0.7416], ["Be", 0.0835, 0.1063, 0.8448], ["Al", 0.1387, 0.9987, 0.9325], ["O", 0.7927, 0.6737, 0.9615], ["O", 0.9615, 0.8882, 0.9126], ["O", 0.1747, 0.6897, 0.6946], ["Al", 0.2511, 0.2657, 0.8807], ["O", 0.3922, 0.2753, 0.8017], ["O", 0.1043, 0.5018, 0.8702], ["O", 0.2544, 0.1373, 0.8529], ["O", 0.8967, 0.5924, 0.7962], ["O", 0.6619, 0.3533, 0.6494], ["Al", 0.6405, 0.8461, 0.7201], ["Al", 0.8445, 0.3761, 0.9434], ["Al", 0.1913, 0.5631, 0.6715], ["O", 0.9658, 0.2379, 0.7048], ["O", 0.0973, 0.2469, 0.862], ["O", 0.137, 0.7828, 0.7539], ["O", 0.6426, 0.8521, 0.7603], ["Al", 0.9983, 0.5865, 0.8835], ["O", 0.991, 0.5027, 0.964], ["O", 0.662, 0.8199, 0.9662], ["O", 0.6312, 0.633, 0.9138], ["O", 0.824, 0.1624, 0.6513], ["Al", 0.8307, 0.4238, 0.817], ["O", 0.5249, 0.8551, 0.814], ["O", 0.8405, 0.2341, 0.8755], ["O", 0.8508, 0.4742, 0.8552], ["O", 0.7736, 0.7881, 0.8073], ["Al", 0.0782, 0.7321, 0.7912], ["Al", 0.1437, 0.6452, 0.7323], ["O", 0.1686, 0.8651, 0.6503], ["O", 0.477, 0.2273, 0.7465], ["O", 0.2417, 0.9402, 0.9098], ["O", 0.0943, 0.8978, 0.7007], ["O", 0.5798, 0.0815, 0.7627], ["O", 0.5664, 0.2526, 0.8653], ["O", 0.0722, 0.1245, 0.8091], ["O", 0.2147, 0.6946, 0.8038], ["O", 0.3551, 0.1651, 0.6497], ["Al", 0.5267, 0.1784, 0.6678], ["O", 0.1711, 0.3402, 0.9643], ["O", 0.5336, 0.0126, 0.9652], ["O", 0.4279, 0.4056, 0.8651], ["O", 0.3148, 0.1745, 0.9634], ["O", 0.0258, 0.5237, 0.651], ["Be", 0.2121, 0.8797, 0.8774], ["Al", 0.552, 0.8705, 0.9449], ["Al", 0.5631, 0.6405, 0.6751], ["Be", 0.9289, 0.8885, 0.8212], ["O", 0.651, 0.5642, 0.6964], ["O", 0.4129, 0.663, 0.878], ["Al", 0.4579, 0.8456, 0.877], ["Be", 0.3498, 0.5516, 0.7245], ["Be", 0.6438, 0.1632, 0.9512], ["O", 0.2119, 0.1792, 0.9156], ["O", 0.1641, 0.6535, 0.9131], ["O", 0.1742, 0.8579, 0.962], ["O", 0.8522, 0.6633, 0.6488], ["O", 0.6709, 0.3234, 0.9637], ["O", 0.9587, 0.9468, 0.8535], ["O", 0.3313, 0.8706, 0.8566], ["O", 0.9787, 0.988, 0.6518], ["O", 0.3431, 0.6623, 0.6493], ["O", 0.3632, 0.7281, 0.962], ["Al", 0.7544, 0.511, 0.6749], ["O", 0.6832, 0.1931, 0.9174], ["Al", 0.0481, 0.7347, 0.6781], ["Be", 0.6651, 0.9743, 0.8318], ["O", 0.36, 0.0238, 0.8019], ["Al", 0.734, 0.0795, 0.8966], ["Al", 0.2326, 0.0367, 0.6783], ["O", 0.9538, 0.3488, 0.8181], ["Al", 0.4848, 0.5524, 0.8901], ["O", 0.6762, 0.8099, 0.6511], ["Al", 0.4339, 0.4373, 0.7797], ["Al", 0.5478, 0.1213, 0.7248], ["Al", 0.5862, 0.7324, 0.7928], ["Al", 0.3626, 0.8677, 0.8172], ["O", 0.8812, 0.1682, 0.7607], ["O", 0.3097, 0.4438, 0.9107], ["O", 0.0648, 0.8815, 0.8043], ["O", 0.9914, 0.9897, 0.9622], ["Al", 0.3169, 0.2231, 0.7331], ["O", 0.4006, 0.0789, 0.6983], ["O", 0.488, 0.48, 0.9623], ["Be", 0.8312, 0.8887, 0.6682], ["O", 0.4458, 0.8725, 0.9151], ["Be", 0.9744, 0.8593, 0.8791], ["Be", 0.6369, 0.5827, 0.9452], ["Al", 0.8253, 0.8649, 0.9386], ["Al", 0.2981, 0.3208, 0.9437], ["Al", 0.2679, 0.8149, 0.9332], ["O", 0.2201, 0.1868, 0.6984], ["O", 0.3563, 0.4012, 0.7437], ["Al", 0.7346, 0.3282, 0.8821], ["O", 0.4908, 0.6823, 0.707], ["O", 0.7287, 0.9523, 0.922], ["Al", 0.9746, 0.2132, 0.7964], ["O", 0.9949, 0.4828, 0.7423], ["O", 0.7888, 0.8423, 0.7014], ["O", 0.6126, 0.5759, 0.7763], ["O", 0.1572, 0.3416, 0.6497], ["O", 0.5188, 0.031, 0.649], ["Al", 0.2066, 0.0732, 0.797], ["Be", 0.8021, 0.6942, 0.7131], ["Al", 0.1348, 0.2834, 0.6865], ["O", 0.6766, 0.2478, 0.6971], ["O", 0.1822, 0.07, 0.7559], ["Al", 0.7856, 0.1634, 0.689]]}, "structure_after_r2scan": {"lattice_angstrom": [[9.228, 5.328, 0.0], [-9.228, 5.328, 0.0], [0.0, 0.0, 44.702]], "sites_fractional": [["Si", 0.0059, 0.5042, 0.6137], ["Si", 0.1688, 0.8362, 0.6126], ["Si", 0.9964, 0.9958, 0.6148], ["Si", 0.1648, 0.3333, 0.6133], ["Si", 0.3361, 0.6658, 0.6126], ["Si", 0.3366, 0.1647, 0.6128], ["Si", 0.4977, 0.4987, 0.6124], ["Si", 0.6675, 0.8272, 0.6136], ["Si", 0.503, 0.0013, 0.6133], ["Si", 0.6675, 0.3347, 0.6115], ["Si", 0.8329, 0.6642, 0.6116], ["Si", 0.8309, 0.1646, 0.6146], ["C", 0.1696, 0.6696, 0.599], ["C", 0.3349, 0.9992, 0.5985], ["C", 0.1662, 0.1645, 0.6013], ["C", 0.3312, 0.4971, 0.5983], ["C", 0.5034, 0.8336, 0.6], ["C", 0.4996, 0.3324, 0.5987], ["C", 0.6662, 0.6637, 0.598], ["C", 0.8324, 0.9983, 0.6001], ["C", 0.6683, 0.1681, 0.5989], ["C", 0.8364, 0.4991, 0.599], ["C", 0.0, 0.8331, 0.5991], ["C", 0.9984, 0.3328, 0.5999], ["Si", 0.1671, 0.6672, 0.5568], ["Si", 0.3336, 0.9996, 0.5566], ["Si", 0.1663, 0.166, 0.5575], ["Si", 0.3326, 0.4992, 0.5566], ["Si", 0.5009, 0.8335, 0.5572], ["Si", 0.4995, 0.3329, 0.5566], ["Si", 0.6664, 0.6663, 0.5564], ["Si", 0.833, 0.9995, 0.5574], ["Si", 0.6672, 0.1669, 0.5568], ["Si", 0.8342, 0.4995, 0.5566], ["Si", 0.9999, 0.8336, 0.5568], ["Si", 0.9993, 0.3334, 0.5573], ["C", 0.1667, 0.5, 0.5428], ["C", 0.3333, 0.8333, 0.5428], ["C", 0.1667, 1.0, 0.5428], ["C", 0.3333, 0.3333, 0.5428], ["C", 0.5, 0.6667, 0.5428], ["C", 0.5, 0.1667, 0.5428], ["C", 0.6667, 0.5, 0.5428], ["C", 0.8333, 0.8333, 0.5428], ["C", 0.6667, 1.0, 0.5428], ["C", 0.8333, 0.3333, 0.5428], ["C", 0.0, 0.6667, 0.5428], ["C", 0.0, 0.1667, 0.5428], ["Si", 0.1667, 0.5, 0.5004], ["Si", 0.3333, 0.8333, 0.5004], ["Si", 0.1667, 1.0, 0.5004], ["Si", 0.3333, 0.3333, 0.5004], ["Si", 0.5, 0.6667, 0.5004], ["Si", 0.5, 0.1667, 0.5004], ["Si", 0.6667, 0.5, 0.5004], ["Si", 0.8333, 0.8333, 0.5004], ["Si", 0.6667, 1.0, 0.5004], ["Si", 0.8333, 0.3333, 0.5004], ["Si", 0.0, 0.6667, 0.5004], ["Si", 0.0, 0.1667, 0.5004], ["C", 0.1667, 0.6667, 0.4863], ["C", 0.3333, 0.0, 0.4863], ["C", 0.1667, 0.1667, 0.4863], ["C", 0.3333, 0.5, 0.4863], ["C", 0.5, 0.8333, 0.4863], ["C", 0.5, 0.3333, 0.4863], ["C", 0.6667, 0.6667, 0.4863], ["C", 0.8333, 0.0, 0.4863], ["C", 0.6667, 0.1667, 0.4863], ["C", 0.8333, 0.5, 0.4863], ["C", 0.0, 0.8333, 0.4863], ["C", 0.0, 0.3333, 0.4863], ["Si", 0.1667, 0.6667, 0.444], ["Si", 0.3333, 0.0, 0.444], ["Si", 0.1667, 0.1667, 0.444], ["Si", 0.3333, 0.5, 0.444], ["Si", 0.5, 0.8333, 0.444], ["Si", 0.5, 0.3333, 0.444], ["Si", 0.6667, 0.6667, 0.444], ["Si", 0.8333, 0.0, 0.444], ["Si", 0.6667, 0.1667, 0.444], ["Si", 0.8333, 0.5, 0.444], ["Si", 0.0, 0.8333, 0.444], ["Si", 0.0, 0.3333, 0.444], ["C", 1.0, 0.5, 0.4301], ["C", 0.1667, 0.8333, 0.4301], ["C", 0.0, 0.0, 0.4301], ["C", 0.1667, 0.3333, 0.4301], ["C", 0.3333, 0.6667, 0.4301], ["C", 0.3333, 0.1667, 0.4301], ["C", 0.5, 0.5, 0.4301], ["C", 0.6667, 0.8333, 0.4301], ["C", 0.5, 1.0, 0.4301], ["C", 0.6667, 0.3333, 0.4301], ["C", 0.8333, 0.6667, 0.4301], ["C", 0.8333, 0.1667, 0.4301], ["Si", 1.0, 0.5, 0.3877], ["Si", 0.1667, 0.8333, 0.3877], ["Si", 0.0, 0.0, 0.3877], ["Si", 0.1667, 0.3333, 0.3877], ["Si", 0.3333, 0.6667, 0.3877], ["Si", 0.3333, 0.1667, 0.3877], ["Si", 0.5, 0.5, 0.3877], ["Si", 0.6667, 0.8333, 0.3877], ["Si", 0.5, 1.0, 0.3877], ["Si", 0.6667, 0.3333, 0.3877], ["Si", 0.8333, 0.6667, 0.3877], ["Si", 0.8333, 0.1667, 0.3877], ["C", 0.1667, 0.6667, 0.3736], ["C", 0.3333, 0.0, 0.3736], ["C", 0.1667, 0.1667, 0.3736], ["C", 0.3333, 0.5, 0.3736], ["C", 0.5, 0.8333, 0.3736], ["C", 0.5, 0.3333, 0.3736], ["C", 0.6667, 0.6667, 0.3736], ["C", 0.8333, 0.0, 0.3736], ["C", 0.6667, 0.1667, 0.3736], ["C", 0.8333, 0.5, 0.3736], ["C", 0.0, 0.8333, 0.3736], ["C", 0.0, 0.3333, 0.3736], ["H", 0.1667, 0.6667, 0.3497], ["H", 0.3333, 0.0, 0.3497], ["H", 0.1667, 0.1667, 0.3497], ["H", 0.3333, 0.5, 0.3497], ["H", 0.5, 0.8333, 0.3497], ["H", 0.5, 0.3333, 0.3497], ["H", 0.6667, 0.6667, 0.3497], ["H", 0.8333, 0.0, 0.3497], ["H", 0.6667, 0.1667, 0.3497], ["H", 0.8333, 0.5, 0.3497], ["H", 0.0, 0.8333, 0.3497], ["H", 0.0, 0.3333, 0.3497], ["Si", 0.0013, 0.5039, 0.0005], ["Si", 0.1659, 0.8355, 0.9987], ["Si", 0.9992, 0.9994, 0.999], ["Si", 0.1643, 0.3334, 0.9999], ["Si", 0.3356, 0.6747, 0.999], ["Si", 0.3318, 0.1671, 0.0002], ["Si", 0.4956, 0.4957, 0.9999], ["Si", 0.6651, 0.8291, 0.0031], ["Si", 0.505, 0.0016, 0.0018], ["Si", 0.665, 0.3318, 0.0002], ["Si", 0.8256, 0.6659, 0.9985], ["Si", 0.834, 0.1746, 0.999], ["C", 0.1679, 0.6707, 0.0133], ["C", 0.3343, 0.0002, 0.0131], ["C", 0.1641, 0.1653, 0.0142], ["C", 0.3325, 0.5036, 0.0128], ["C", 0.5011, 0.8344, 0.0153], ["C", 0.4993, 0.3323, 0.0141], ["C", 0.6627, 0.6621, 0.0151], ["C", 0.8334, 0.0033, 0.0126], ["C", 0.6673, 0.1688, 0.0151], ["C", 0.8309, 0.5017, 0.0131], ["C", 0.997, 0.8314, 0.0127], ["C", 0.0002, 0.3358, 0.0142], ["Si", 0.1671, 0.6674, 0.0559], ["Si", 0.3334, 1.0, 0.056], ["Si", 0.1657, 0.1659, 0.0561], ["Si", 0.3333, 0.5011, 0.0557], ["Si", 0.4998, 0.8331, 0.057], ["Si", 0.5001, 0.3331, 0.0563], ["Si", 0.6658, 0.6649, 0.0568], ["Si", 0.8341, 0.0017, 0.0559], ["Si", 0.667, 0.1672, 0.0567], ["Si", 0.8324, 0.5006, 0.0559], ["Si", 0.9993, 0.8324, 0.0556], ["Si", 0.9999, 0.3333, 0.0562], ["C", 0.1667, 0.5, 0.0703], ["C", 0.3333, 0.8333, 0.0703], ["C", 0.1667, 1.0, 0.0703], ["C", 0.3333, 0.3333, 0.0703], ["C", 0.5, 0.6667, 0.0703], ["C", 0.5, 0.1667, 0.0703], ["C", 0.6667, 0.5, 0.0703], ["C", 0.8333, 0.8333, 0.0703], ["C", 0.6667, 1.0, 0.0703], ["C", 0.8333, 0.3333, 0.0703], ["C", 0.0, 0.6667, 0.0703], ["C", 0.0, 0.1667, 0.0703], ["Si", 0.1667, 0.5, 0.1126], ["Si", 0.3333, 0.8333, 0.1126], ["Si", 0.1667, 1.0, 0.1126], ["Si", 0.3333, 0.3333, 0.1126], ["Si", 0.5, 0.6667, 0.1126], ["Si", 0.5, 0.1667, 0.1126], ["Si", 0.6667, 0.5, 0.1126], ["Si", 0.8333, 0.8333, 0.1126], ["Si", 0.6667, 1.0, 0.1126], ["Si", 0.8333, 0.3333, 0.1126], ["Si", 0.0, 0.6667, 0.1126], ["Si", 0.0, 0.1667, 0.1126], ["C", 0.1667, 0.6667, 0.1268], ["C", 0.3333, 0.0, 0.1268], ["C", 0.1667, 0.1667, 0.1268], ["C", 0.3333, 0.5, 0.1268], ["C", 0.5, 0.8333, 0.1268], ["C", 0.5, 0.3333, 0.1268], ["C", 0.6667, 0.6667, 0.1268], ["C", 0.8333, 0.0, 0.1268], ["C", 0.6667, 0.1667, 0.1268], ["C", 0.8333, 0.5, 0.1268], ["C", 0.0, 0.8333, 0.1268], ["C", 0.0, 0.3333, 0.1268], ["Si", 0.1667, 0.6667, 0.169], ["Si", 0.3333, 0.0, 0.169], ["Si", 0.1667, 0.1667, 0.169], ["Si", 0.3333, 0.5, 0.169], ["Si", 0.5, 0.8333, 0.169], ["Si", 0.5, 0.3333, 0.169], ["Si", 0.6667, 0.6667, 0.169], ["Si", 0.8333, 0.0, 0.169], ["Si", 0.6667, 0.1667, 0.169], ["Si", 0.8333, 0.5, 0.169], ["Si", 0.0, 0.8333, 0.169], ["Si", 0.0, 0.3333, 0.169], ["C", 1.0, 0.5, 0.1829], ["C", 0.1667, 0.8333, 0.1829], ["C", 0.0, 0.0, 0.1829], ["C", 0.1667, 0.3333, 0.1829], ["C", 0.3333, 0.6667, 0.1829], ["C", 0.3333, 0.1667, 0.1829], ["C", 0.5, 0.5, 0.1829], ["C", 0.6667, 0.8333, 0.1829], ["C", 0.5, 1.0, 0.1829], ["C", 0.6667, 0.3333, 0.1829], ["C", 0.8333, 0.6667, 0.1829], ["C", 0.8333, 0.1667, 0.1829], ["Si", 1.0, 0.5, 0.2253], ["Si", 0.1667, 0.8333, 0.2253], ["Si", 0.0, 0.0, 0.2253], ["Si", 0.1667, 0.3333, 0.2253], ["Si", 0.3333, 0.6667, 0.2253], ["Si", 0.3333, 0.1667, 0.2253], ["Si", 0.5, 0.5, 0.2253], ["Si", 0.6667, 0.8333, 0.2253], ["Si", 0.5, 1.0, 0.2253], ["Si", 0.6667, 0.3333, 0.2253], ["Si", 0.8333, 0.6667, 0.2253], ["Si", 0.8333, 0.1667, 0.2253], ["C", 0.1667, 0.6667, 0.2394], ["C", 0.3333, 0.0, 0.2394], ["C", 0.1667, 0.1667, 0.2394], ["C", 0.3333, 0.5, 0.2394], ["C", 0.5, 0.8333, 0.2394], ["C", 0.5, 0.3333, 0.2394], ["C", 0.6667, 0.6667, 0.2394], ["C", 0.8333, 0.0, 0.2394], ["C", 0.6667, 0.1667, 0.2394], ["C", 0.8333, 0.5, 0.2394], ["C", 0.0, 0.8333, 0.2394], ["C", 0.0, 0.3333, 0.2394], ["H", 0.1667, 0.6667, 0.2633], ["H", 0.3333, 0.0, 0.2633], ["H", 0.1667, 0.1667, 0.2633], ["H", 0.3333, 0.5, 0.2633], ["H", 0.5, 0.8333, 0.2633], ["H", 0.5, 0.3333, 0.2633], ["H", 0.6667, 0.6667, 0.2633], ["H", 0.8333, 0.0, 0.2633], ["H", 0.6667, 0.1667, 0.2633], ["H", 0.8333, 0.5, 0.2633], ["H", 0.0, 0.8333, 0.2633], ["H", 0.0, 0.3333, 0.2633], ["Al", 0.2446, 0.5196, 0.7836], ["Al", 0.707, 0.0017, 0.7733], ["Al", 0.2372, 0.5294, 0.8974], ["O", 0.6669, 0.2691, 0.8029], ["O", 0.1218, 0.3341, 0.775], ["O", 0.6511, 0.9876, 0.71], ["O", 0.2226, 0.4387, 0.7008], ["O", 0.6291, 0.9339, 0.8652], ["O", 0.7844, 0.03, 0.81], ["O", 0.8551, 0.4353, 0.9094], ["O", 0.824, 0.2014, 0.9625], ["O", 0.4968, 0.5012, 0.6483], ["O", 0.8823, 0.7335, 0.7462], ["Al", 0.5139, 0.1493, 0.7841], ["Al", 0.0711, 0.8584, 0.7392], ["Al", 0.7988, 0.6368, 0.7793], ["Al", 0.9935, 0.2961, 0.8558], ["O", 0.0419, 0.7321, 0.872], ["O", 0.9037, 0.5998, 0.6976], ["O", 0.4057, 0.5318, 0.7974], ["Al", 0.4328, 0.232, 0.8437], ["O", 0.2985, 0.5989, 0.7482], ["Al", 0.0006, 0.2962, 0.7421], ["Be", 0.0789, 0.068, 0.8441], ["Al", 0.1318, 0.967, 0.9317], ["O", 0.7923, 0.6683, 0.9614], ["O", 0.9555, 0.8605, 0.9127], ["O", 0.1862, 0.6653, 0.6953], ["Al", 0.242, 0.2271, 0.8808], ["O", 0.3946, 0.2407, 0.8022], ["O", 0.0994, 0.466, 0.8711], ["O", 0.2479, 0.0987, 0.8536], ["O", 0.8975, 0.5563, 0.7953], ["O", 0.6606, 0.3405, 0.6494], ["Al", 0.6403, 0.8218, 0.72], ["Al", 0.8528, 0.3734, 0.9455], ["Al", 0.1945, 0.5366, 0.6705], ["O", 0.9601, 0.2131, 0.7044], ["O", 0.0895, 0.2068, 0.8618], ["O", 0.1404, 0.7493, 0.7535], ["O", 0.6455, 0.8217, 0.7599], ["Al", 0.9945, 0.5536, 0.883], ["O", 0.997, 0.5065, 0.9646], ["O", 0.6572, 0.809, 0.9666], ["O", 0.6274, 0.5966, 0.9122], ["O", 0.8245, 0.1571, 0.6508], ["Al", 0.8328, 0.3891, 0.8167], ["O", 0.5243, 0.8193, 0.8132], ["O", 0.8355, 0.2032, 0.8756], ["O", 0.8502, 0.4426, 0.8548], ["O", 0.772, 0.7478, 0.8064], ["Al", 0.0789, 0.6953, 0.7906], ["Al", 0.1524, 0.613, 0.7325], ["O", 0.168, 0.8505, 0.6499], ["O", 0.4816, 0.2019, 0.7482], ["O", 0.2364, 0.9107, 0.909], ["O", 0.0993, 0.8712, 0.7006], ["O", 0.5757, 0.0445, 0.7621], ["O", 0.5664, 0.2251, 0.863], ["O", 0.0743, 0.09, 0.8083], ["O", 0.2151, 0.6578, 0.8033], ["O", 0.3509, 0.154, 0.6498], ["Al", 0.5224, 0.1683, 0.6686], ["O", 0.1675, 0.3277, 0.964], ["O", 0.5355, 0.0053, 0.9647], ["O", 0.4164, 0.3678, 0.8655], ["O", 0.3249, 0.1729, 0.964], ["O", 0.0293, 0.528, 0.6508], ["Be", 0.2075, 0.8473, 0.8767], ["Al", 0.5507, 0.8601, 0.945], ["Al", 0.5812, 0.63, 0.676], ["Be", 0.9258, 0.8466, 0.8207], ["O", 0.6532, 0.5365, 0.697], ["O", 0.4079, 0.6302, 0.8776], ["Al", 0.4534, 0.8125, 0.8767], ["Be", 0.3533, 0.5192, 0.7242], ["Be", 0.6383, 0.1546, 0.9489], ["O", 0.2034, 0.1493, 0.9165], ["O", 0.1623, 0.6264, 0.913], ["O", 0.172, 0.847, 0.9614], ["O", 0.8323, 0.6541, 0.648], ["O", 0.6729, 0.3178, 0.9627], ["O", 0.9536, 0.9086, 0.8526], ["O", 0.3254, 0.8339, 0.856], ["O", 0.9844, 0.9813, 0.652], ["O", 0.3375, 0.6551, 0.6483], ["O", 0.3581, 0.7212, 0.9627], ["Al", 0.7595, 0.4994, 0.673], ["O", 0.6607, 0.1585, 0.915], ["Al", 0.065, 0.7107, 0.6781], ["Be", 0.6632, 0.9378, 0.8314], ["O", 0.358, 0.9871, 0.8017], ["Al", 0.7227, 0.0506, 0.8959], ["Al", 0.2203, 0.0165, 0.6769], ["O", 0.9551, 0.3137, 0.8184], ["Al", 0.4781, 0.5179, 0.8897], ["O", 0.6801, 0.8053, 0.6506], ["Al", 0.4384, 0.3984, 0.7778], ["Al", 0.5484, 0.0991, 0.7255], ["Al", 0.5872, 0.6953, 0.7916], ["Al", 0.3614, 0.8313, 0.8168], ["O", 0.8786, 0.1354, 0.7608], ["O", 0.3054, 0.4157, 0.9111], ["O", 0.0629, 0.8444, 0.8032], ["O", 0.9901, 0.9784, 0.9619], ["Al", 0.3217, 0.1869, 0.7302], ["O", 0.394, 0.0759, 0.6999], ["O", 0.4903, 0.4763, 0.9628], ["Be", 0.8355, 0.868, 0.6671], ["O", 0.442, 0.8452, 0.9145], ["Be", 0.9664, 0.8245, 0.8792], ["Be", 0.6357, 0.5664, 0.9448], ["Al", 0.8265, 0.8511, 0.9395], ["Al", 0.2881, 0.2973, 0.9436], ["Al", 0.2633, 0.7887, 0.9335], ["O", 0.2057, 0.1589, 0.6977], ["O", 0.3584, 0.3655, 0.7419], ["Al", 0.7294, 0.2971, 0.8819], ["O", 0.4932, 0.6574, 0.7069], ["O", 0.728, 0.933, 0.922], ["Al", 0.9747, 0.1783, 0.7964], ["O", 0.9984, 0.4542, 0.7417], ["O", 0.7834, 0.8098, 0.6998], ["O", 0.6151, 0.5403, 0.7739], ["O", 0.1536, 0.3425, 0.6501], ["O", 0.5133, 0.0225, 0.6491], ["Al", 0.2055, 0.0364, 0.7958], ["Be", 0.8064, 0.6671, 0.7128], ["Al", 0.1283, 0.2612, 0.686], ["O", 0.6707, 0.2223, 0.6972], ["O", 0.1874, 0.0366, 0.7548], ["Al", 0.7804, 0.1412, 0.6884]]}, "definitions": "The barrier for holes is the channel's valence edge less the insulator's, and that for electrons is the insulator's conduction edge less the channel's. By our own rule, the glass's valence edge passes over one filled level for every 20 anions, which in oxides usually puts it 0.2 to 0.7 eV under the highest, and with nitrogen can put it further. Its conduction edge passes over up to as many empty levels that are spread over fewer than ten atoms.", "run_times": ["r²SCAN and HSE06 on the channel's crystal (8 atoms): 8 s on 16 vCPUs (Intel Xeon).", "melt, quench and vibrations of the glass with PET-MAD, 6 runs (132 atoms): 2,837 to 5,105 s each on 4 vCPUs (AMD EPYC).", "r²SCAN relaxation of the glass in the DFT code, 6 runs (132 atoms): 118 to 275 s each on 16 vCPUs (AMD EPYC).", "levels of the glass in the DFT code, once with HSE06 and twice with dielectric-dependent PBE0, 6 runs (132 atoms): 145 to 341 s each on 16 vCPUs (AMD EPYC, Intel Xeon).", "melt and quench of the insulator on the channel with PET-MAD, 10 runs (300 atoms): 827 to 1,998 s each on 16 vCPUs (AMD EPYC, Intel Xeon).", "r²SCAN relaxation of the stack in the DFT code, 10 runs (396 atoms): 160 to 632 s each on 16 vCPUs (Intel Xeon)."]}